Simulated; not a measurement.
{"formula": "Cs2MnTe2", "space_group": "Ibam", "property": "Bader charges", "method": {"name": "r²SCAN+rVV10, with Bader's analysis of the density", "program": "our DFT code", "known_error": "In our tests on over 100 crystals, our DFT code's and VASP's mean charges of an element differed by 0.01 e in the median, and by about 0.3 e at most, in perchlorates, where our DFT code's match a calculation with all the electrons."}, "notes": ["A Bader charge is not an oxidation state: in a salt it's usually smaller, and in an alloy it also counts how the atoms share the space.", "Our own script averages the atoms' charges, and gives any maximum of the density on a bond between two like atoms of a non-metal or metalloid to those atoms.", "The values leave out spin–orbit coupling.", "The remaining notes are on the crystal's structure and ground state.", "Without a U, the gap in r²SCAN+rVV10 of a compound with moments on an open d shell can be several times too narrow.", "With spin–orbit coupling a gap in r²SCAN+rVV10 is usually too narrow, so it needn't be nearer the real one than the gap without.", "r²SCAN+rVV10 can choose the wrong magnetic order, or give one to a crystal that really has none."], "structure": {"cell": {"a": 7.918, "b": 15.237, "c": 7.089}, "sites": [["Cs", "8j", 0.1684, 0.3541, 0], ["Mn", "4a", 0, 0, 0.25], ["Te", "8j", 0.1826, 0.1002, 0]], "relaxed_in": "r²SCAN+rVV10", "starting_structure": "a measured one from the Crystallography Open Database"}, "values": {"mean_charges_e": {"Cs": 0.76, "Mn": 0.9, "Te": -1.21}, "mean_basin_volumes_Å3": {"Cs": 42.2, "Mn": 16.0, "Te": 55.1}}, "ground_state": {"method": "r²SCAN+rVV10", "program": "our DFT code", "energy_above_hull_meV_per_atom": 0, "magnetic_order": "antiferromagnetic"}, "run_times": {"this_property": ["Our DFT code, r²SCAN+rVV10 single point with Bader charges (10 atoms, 96 k-points, spin-polarised): 51 s on 16 vCPUs (AMD EPYC)."]}}